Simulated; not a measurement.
{"formula": "Li4Ca3Si2N6", "space_group": "C2/m", "property": "phonon spectrum", "method": {"name": "harmonic phonons by finite displacements in r²SCAN", "program": "The DFT code for the forces and phonopy 4.13 for the interpolation, with our own scripts for the force constants and sums", "known_error": "In our tests of r²SCAN on insulators without moments, the highest optical frequency at Γ, without any longitudinal shift, was typically 1.3% from the measured one (91 crystals) and the entropy at 298 K 1.2% (62), with nine in ten within about 6 and 4%, but one soft polar mode was 30% too low."}, "notes": ["The force constants are from frozen waves at 6 distinct wavevectors, on a superlattice that is at least 11 Å across.", "The LO–TO splitting is from Born charges and ε∞ found by perturbation theory with r²SCAN.", "The optical frequencies at Γ are without the shift of the longitudinal modes.", "The sums over the modes are given whether or not the crystal survives to each temperature, and leave out anharmonicity and thermal expansion.", "An instability between the calculated wavevectors could be missed, as could a weak one to a uniform strain.", "The Debye temperature is that of a Debye spectrum with the same mean frequency, and can lie far from the usual one, which rests on the sound waves.", "The dispersion's lines are in the reciprocal axes of the conventional cell, and run from Γ up to the wave that doubles the primitive cell. A point with * is interpolated, which is least sure for the lowest branches, and can make a real mode imaginary. At ζ = 0 the longitudinal modes have their shift for that direction.", "Wavevectors q are in the reciprocal axes of the conventional cell. After ≡ comes the shortest equivalent one.", "The remaining notes are on the crystal's structure and ground state.", "The gap in r²SCAN is typically 20 to 30% too narrow, by our tests."], "values": {"has_imaginary_modes": false, "highest_frequency_cm-1": 971, "optical_frequencies_at_gamma_cm-1": [80, 149, 161, 167, 176, 178, 208, 239, 264, 267, 289, 293, 295, 326, 354, 390, 394, 416, 436, 444, 450, 451, 458, 473, 484, 502, 514, 522, 535, 537, 566, 567, 583, 611, 621, 659, 682, 689, 832, 866, 887, 894], "highest_longitudinal_frequency_at_gamma_cm-1": 971, "frequencies_at_zone_boundary_cm-1": {"q = (1, 0, 1/2) ≡ (0, 1, 1/2)": [75, 115, 131, 160, 176, 176, 194, 209, 228, 229, 231, 250, 259, 314, 317, 320, 328, 335, 374, 378, 387, 428, 434, 444, 446, 452, 465, 469, 491, 493, 516, 532, 544, 571, 572, 582, 601, 626, 693, 694, 701, 840, 897, 912, 939], "q = (1/2, 1/2, 0)": [86, 116, 144, 149, 171, 179, 193, 193, 210, 231, 232, 252, 261, 263, 276, 322, 330, 344, 362, 377, 399, 421, 433, 451, 465, 469, 476, 481, 493, 510, 515, 545, 550, 564, 574, 588, 590, 631, 654, 698, 760, 837, 892, 906, 914], "q = (1/2, 1/2, 1/2)": [88, 123, 127, 141, 173, 174, 183, 197, 203, 231, 233, 254, 265, 288, 295, 299, 322, 335, 364, 386, 409, 413, 437, 442, 458, 462, 476, 490, 500, 506, 509, 514, 552, 556, 576, 586, 608, 618, 698, 713, 749, 838, 874, 905, 922], "q = (0, 0, 1/2)": [91, 106, 115, 128, 171, 176, 184, 185, 185, 214, 230, 256, 257, 281, 284, 308, 312, 326, 381, 421, 421, 430, 433, 446, 467, 470, 478, 493, 496, 497, 513, 522, 546, 573, 591, 601, 618, 638, 686, 691, 729, 861, 879, 888, 891], "q = (1, 0, 0) ≡ (0, 1, 0)": [96, 120, 130, 136, 173, 186, 188, 191, 197, 212, 226, 259, 266, 298, 322, 326, 348, 357, 360, 387, 402, 405, 435, 438, 453, 457, 468, 472, 504, 504, 514, 543, 543, 545, 558, 593, 599, 650, 650, 695, 697, 845, 881, 912, 961]}, "dispersion_cm-1": {"(ζ, 0, 0)": {"ζ = 0": [0, 0, 0, 83, 149, 161, 167, 176, 204, 208, 261, 264, 267, 289, 295, 313, 334, 354, 390, 394, 416, 444, 445, 451, 458, 473, 474, 502, 514, 516, 522, 536, 537, 566, 567, 583, 611, 621, 660, 682, 772, 866, 870, 887, 894], "ζ = 1/2*": [100, 100, 137, 155, 177, 187, 191, 206, 217, 221, 233, 246, 248, 258, 272, 307, 329, 348, 363, 385, 403, 430, 446, 447, 458, 475, 478, 482, 491, 504, 514, 548, 550, 553, 577, 586, 602, 622, 653, 697, 768, 857, 877, 893, 919], "ζ = 1": [96, 120, 130, 136, 173, 186, 188, 191, 197, 212, 226, 259, 266, 298, 322, 326, 348, 357, 360, 387, 402, 405, 435, 438, 453, 457, 468, 472, 504, 504, 514, 543, 543, 545, 558, 593, 599, 650, 650, 695, 697, 845, 881, 912, 961]}, "(0, ζ, 0)": {"ζ = 0": [0, 0, 0, 80, 161, 163, 176, 178, 208, 237, 239, 264, 267, 289, 293, 295, 326, 354, 390, 416, 421, 436, 444, 450, 451, 473, 484, 493, 502, 518, 522, 535, 546, 566, 567, 583, 611, 622, 659, 682, 689, 832, 887, 894, 971], "ζ = 1/2*": [76, 85, 100, 122, 156, 169, 176, 178, 232, 235, 246, 249, 251, 276, 302, 317, 330, 355, 370, 406, 413, 419, 447, 452, 457, 469, 470, 483, 501, 505, 520, 540, 543, 555, 561, 581, 601, 645, 655, 690, 693, 838, 885, 902, 967], "ζ = 1": [96, 120, 130, 136, 173, 186, 188, 191, 197, 212, 226, 259, 266, 298, 322, 326, 348, 357, 360, 387, 402, 405, 435, 438, 453, 457, 468, 472, 504, 504, 514, 543, 543, 545, 558, 593, 599, 650, 650, 695, 697, 845, 881, 912, 961]}, "(0, 0, ζ)": {"ζ = 0": [0, 0, 0, 100, 149, 161, 167, 176, 179, 208, 261, 264, 267, 289, 295, 304, 345, 354, 390, 394, 416, 436, 444, 451, 454, 458, 473, 502, 514, 514, 522, 537, 566, 567, 583, 586, 611, 621, 682, 689, 722, 866, 878, 887, 894], "ζ = 1/4*": [69, 70, 99, 123, 143, 164, 172, 174, 185, 201, 252, 261, 276, 277, 296, 305, 321, 346, 386, 404, 417, 435, 436, 447, 464, 471, 473, 495, 500, 514, 515, 521, 561, 571, 587, 588, 620, 628, 683, 691, 725, 863, 878, 889, 891], "ζ = 1/2": [91, 106, 115, 128, 171, 176, 184, 185, 185, 214, 230, 256, 257, 281, 284, 308, 312, 326, 381, 421, 421, 430, 433, 446, 467, 470, 478, 493, 496, 497, 513, 522, 546, 573, 591, 601, 618, 638, 686, 691, 729, 861, 879, 888, 891]}}, "density_of_states": {"bin_width_cm-1": 50, "percent_of_modes": [0, 3, 5, 9, 8, 8, 6, 6, 8, 11, 8, 8, 4, 4, 3, 1, 2, 3, 3, 0]}, "mean_frequency_cm-1": 433, "mean_frequency_by_element_cm-1": {"Li": 459, "Ca": 200, "Si": 509, "N": 506}, "debye_temperature_of_the_mean_frequency_K": 830, "widest_gap_cm-1": 43, "branch_groups": [{"branches": 41, "range_cm-1": [0, 789], "kinetic_energy_percent": {"N": 37, "Li": 29, "Ca": 22, "Si": 12}}, {"branches": 4, "range_cm-1": [832, 971], "kinetic_energy_percent": {"N": 71, "Si": 27}}], "zero_point_energy_meV_per_atom": 80.5, "vibrational_free_energy_meV_per_atom": {"50 K": 80, "100 K": 80, "200 K": 74, "298 K": 61, "600 K": -9, "1000 K": -157}, "vibrational_entropy_J_per_K_mol_atoms": {"50 K": 0.6, "100 K": 2.8, "200 K": 9.0, "298 K": 15.0, "600 K": 29.2, "1000 K": 41.1}, "isochoric_heat_capacity_J_per_K_mol_atoms": {"50 K": 1.5, "100 K": 5.5, "200 K": 12.8, "298 K": 17.3, "600 K": 22.4, "1000 K": 24.0}, "isochoric_specific_heat_at_298_K_J_per_g_K": 0.902, "mean_on_site_force_constant_N_per_m": {"Li": 93, "Ca": 119, "Si": 532, "N": 252}, "rms_displacement_along_one_axis_at_298_K_Å": {"Li": 0.1, "Ca": 0.093, "Si": 0.059, "N": 0.075}, "rms_displacement_along_one_axis_at_0_K_Å": {"Li": 0.077, "Ca": 0.051, "Si": 0.041, "N": 0.055}, "rms_displacement_by_axis_at_298_K_Å": {"Li": {"a": 0.102, "b": 0.102, "c": 0.096}, "Ca": {"a": 0.09, "b": 0.096, "c": 0.092}, "Si": {"a": 0.059, "b": 0.058, "c": 0.061}, "N": {"a": 0.074, "b": 0.078, "c": 0.073}}}, "structure": {"cell": {"a": 5.775, "b": 9.679, "c": 5.958, "beta": 90.55}, "sites": [["Li", "8j", 0.1394, 0.3244, 0.8744], ["Ca", "2a", 0, 0, 0], ["Ca", "4h", 0, 0.1855, 0.5], ["Si", "4i", 0.3818, 0, 0.6693], ["N", "4i", 0.3071, 0, 0.3676], ["N", "8j", 0.2146, 0.3506, 0.2093]], "relaxed_in": "r²SCAN", "starting_structure": "a calculated one from the Materials Project"}, "ground_state": {"method": "r²SCAN", "program": "dft", "energy_above_hull_meV_per_atom": 0, "magnetic_order": "none"}, "notes_on_the_results": {"notes": ["The zone's boundary is listed only where a wave doubles the cell. The softest mode there has 90% of its kinetic energy on Ca. Ca moves furthest."]}, "run_times": {"this_property": ["r²SCAN single point (15 atoms, 128 k-points): 16 s on 4 vCPUs (AMD EPYC).", "r²SCAN single point, 116 runs: from 5 s (15 atoms, 128 k-points) to 19 s (30 atoms, 64 k-points) on 16 vCPUs (AMD EPYC), summing to 23 min.", "r²SCAN DFPT permittivity and Born charges with their ground state (15 atoms, 96 k-points, further k-points of its own for the field's response): 17 s on 16 vCPUs (AMD EPYC).", "phonopy, phonon spectrum and thermal properties from given force constants (15 atoms): 16 s on 4 vCPUs (Intel Xeon).", "phonopy, phonon density of states from given force constants (15 atoms): 8 s on 4 vCPUs (Intel Xeon).", "phonopy, phonon dispersion from given force constants (15 atoms): 2 s on 4 vCPUs (Intel Xeon).", "Together these used 6.4 vCPU-hours."]}}